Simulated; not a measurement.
{"formula": "Sc2Al", "space_group": "P6_3/mmc", "property": "relaxed structure and ground state", "method": {"name": "PBE0", "program": "dft", "in_general": "The crystal is relaxed with density functional theory in a plane-wave PAW code, using PBE0, a hybrid functional with a quarter of exact exchange, with spin. DFT starts from a learned potential's guess (PET-MAD or PET-OMat) where that lies near the starting structure, and from the starting structure too where the guess goes far. A few collinear magnetic orders are tried wherever a moment survives, and the relaxation keeps the starting symmetry unless such an order lowers it. All this is at 0 K, for perfectly ordered crystals, without zero-point energy, spin–orbit coupling, a Hubbard U or long-range dispersion forces. Here r²SCAN relaxes each crystal first and searches its magnetic orders. PBE0 then relaxes it again on a coarser k-mesh, and its energy is corrected to the usual mesh by the change that r²SCAN shows between the two. In HSE06, where we tested it, that leaves an error of about 2 meV per atom in an insulator, and up to 20 in a metal. Where both functionals give a crystal no moments and a gap of over 0.15 eV, and r²SCAN shows that the coarser mesh displaces its structure, that is corrected in the same way."}, "notes": ["PBE0 began from r²SCAN's result, and ran on a coarser k-mesh. Its energy is corrected to the usual mesh by the change that r²SCAN shows between the two, which in a metal leaves it uncertain by 5 to 20 meV per atom."], "structure": {"cell": {"a": 4.888, "c": 6.153}, "sites": [["Sc", "2a", 0, 0, 0], ["Sc", "2c", "1/3", "2/3", 0.25], ["Al", "2d", "1/3", "2/3", 0.75]], "relaxed_in": "PBE0", "starting_structure": "a calculated one from the Materials Project", "before_relaxation": {"space_group": "P6_3/mmc", "cell": {"a": 4.893, "c": 6.161}, "sites": [["Sc", "2a", 0, 0, 0], ["Sc", "2c", "1/3", "2/3", 0.25], ["Al", "2d", "1/3", "2/3", 0.75]]}}, "values": {"volume_Å3_per_atom": 21.22, "density_g_per_cm3": 3.05, "formation_energy_eV_per_atom": -0.374, "band_gap_eV": 0.0, "magnetic_order": "ferromagnetic", "net_spin_moment_μB_per_formula_unit": 0.38, "largest_atomic_spin_moment_μB": 0.17}, "notes_on_the_results": {"notes": ["Relaxed Sc₂Al: space group P6_3/mmc, 6 atoms in the primitive cell, 21.22 Å³ per atom, 3.05 g/cm³", "Neighbours: Sc1 has 8 Sc (2 at 3.08 and 6 at 3.21 Å) and 6 Al at 3.21 Å. Sc2 has 5 Al (3 at 2.82 and 2 at 3.08 Å) and 6 Sc at 3.21 Å. Al has 11 Sc (3 at 2.82, 2 at 3.08 and 6 at 3.21 Å).", "Formation energy: −0.374 eV per atom, from hcp Sc (space group P6_3/mmc, ferromagnetic in the lowest state that our search found in PBE0, unlike the real metal) and fcc Al (space group Fm-3m).", "Magnetism: ferromagnetic, with a net moment of 0.38 μB per formula unit (μ₀M = 0.070 T). The moments within atomic spheres, whose radii are about 0.4 of each atom's shortest bond and so grow with it, are Sc1 0.17, Sc2 0.07 μB. This order is the lowest that a search in r²SCAN found from eight collinear starts. In r²SCAN itself, the state without moments lies 7.7 meV per Sc above parallel spins.", "r²SCAN had relaxed the crystal to 21.29 Å³ per atom.", "Band gap (PBE0): none, so it is a metal."]}, "run_times": {"this_calculation": ["r²SCAN single point, 12 runs: from 5 s (6 atoms, 100 k-points, spin-polarised) to 41 s (12 atoms, 192 k-points, spin-polarised, light settings) on 4 vCPUs, summing to 2.5 min.", "r²SCAN single point, 2 runs (12 atoms, 192 k-points, spin-polarised, light settings): 7 to 11 s each on 16 vCPUs (AMD EPYC).", "r²SCAN relaxation (6 atoms, 384 k-points, spin-polarised, 4 steps): 9 s on 16 vCPUs (AMD EPYC).", "r²SCAN single point, 2 runs (6 atoms, 294 k-points, spin-polarised, light settings): 23 to 45 s each on 4 vCPUs (Intel Xeon).", "PBE0 single point, 3 runs (6 atoms, 100 k-points): from 18 s to 81 s (spin-polarised) on 16 vCPUs, summing to 2.2 min.", "PBE0 relaxation, 2 runs (6 atoms, 100 k-points, 4 steps): 50 s and 84 s (spin-polarised) on 16 vCPUs (AMD EPYC).", "Together these used 92 vCPU-minutes."]}}